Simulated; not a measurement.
{"formula": "Li2UI6", "space_group": "P-31c", "property": "one free layer's structure and bands, and the energy to peel it off the crystal", "method": {"name": "r²SCAN+rVV10, with HSE06 for the gap that is marked so", "program": "dft", "known_error": "Layers with moments or a Hubbard U are all but untested against measurement, and in our tests of r²SCAN+rVV10 on others its exfoliation energies lay within the wide scatter of measurements for three crystals and 35% under the one measurement for a fourth, the gaps of 11 monolayers were on average a fifth narrower than tunnelling spectra give on a substrate (which itself narrows them), and the ionisation energies of three dichalcogenides were within 0.15 eV of the usual values on a substrate, so that with the narrow gaps their affinities came out 0.4 to 0.6 eV too large, while wide-gap BN's ionisation energy was 1.5 eV too small. Those tests were all without HSE06."}, "notes": ["Here k is in the reciprocal vectors of the layer's cell.", "The f electrons may fill other orbitals in each run in HSE06 or with spin–orbit coupling, which isn't checked, so those gaps are less sure.", "The layer's other figures leave out spin–orbit coupling.", "The free layer keeps the order of spins that it has within the crystal, though the crystal as a whole is antiferromagnetic, and no other was tried.", "The crystal's spins or orbitals distort it. The bulk structure given here averages that out, but the layer keeps it, and its strain and contacts are counted from the distorted crystal.", "The shortest contact between the crystal's layers is I–I.", "The layer was relaxed with about 14 Å of vacuum between its images, keeping its symmetry, and wasn't tested for distortions or unstable vibrations. Its cell is converged to about 0.3% by its stress, with any steps made between relaxations in fixed cells.", "The space group and the ground state are the bulk crystal's, as are the sizes of the errors in the later notes, though their warnings about the method hold for the layer too.", "The remaining notes are on the crystal's structure and ground state.", "A partly filled 5f shell has several states in r²SCAN, and a calculation can end in one that is up to 0.1 eV per atom above the lowest, with another gap and another ranking of the magnetic orders.", "The ground state's moments on uranium are the spins alone, without the orbital moments that spin–orbit coupling brings. The real moments on uranium, and their order, may be quite different, or they may vanish.", "r²SCAN puts the filled 5f levels of uranium too high and the empty ones too low, so the real gap may be much wider than r²SCAN's, as it was by 1.5 to 2 eV in our tests of three dioxides.", "With spin–orbit coupling a gap in r²SCAN+rVV10 is usually too narrow, so it needn't be nearer the real one than the gap without.", "r²SCAN+rVV10 can choose the wrong magnetic order, or give one to a crystal that really has none."], "caution": "Some of these results are doubtful; see the notes after them.", "values": {"exfoliation_energy_meV_per_Å2": 11.9, "exfoliation_energy_meV_per_atom": 62, "layer_band_gap_eV": 0.97, "layer_gap_is_direct": null, "layer_least_direct_gap_within_one_spin_eV": 0.98, "layer_least_direct_gap_at": "a point near k = (0.65, −0.35)", "layer_band_gap_hse06_eV": 2.71, "layer_band_gap_with_spin_orbit_eV": 0.77, "layer_ionisation_energy_eV": 6.12, "layer_electron_affinity_eV": 5.15, "layer_magnetic_order": "ferromagnetic", "layer_net_moment_μB_per_formula_unit": 2.0, "layer_thickness_between_outermost_nuclei_Å": 3.48, "layer_strain_when_freed_percent": {"least": -0.1, "greatest": 0.1}, "layer_spacing_in_the_crystal_Å": 6.91, "shortest_contact_between_layers_Å": 4.22}, "structure": {"free_layer": {"layer_group_in_its_standard_setting": "c2/m11", "cell": {"a": 7.36, "b": 7.36, "gamma": 119.7}, "columns": ["element", "x", "y", "height_Å", "moment_within_its_sphere_μB"], "atoms": [["Li", 0.1665, 0.8335, 0.0, 0.0], ["Li", 0.8335, 0.1665, 0.0, 0.0], ["U", 0.5, 0.5, 0.0, 2.08], ["I", 0.4995, 0.8339, -1.742, -0.03], ["I", 0.8339, 0.4995, -1.742, -0.03], ["I", 0.166, 0.166, -1.735, -0.03], ["I", 0.834, 0.834, 1.735, -0.03], ["I", 0.1661, 0.5005, 1.742, -0.03], ["I", 0.5005, 0.1661, 1.742, -0.03]], "relaxed_in": "r²SCAN+rVV10"}, "bulk_crystal": {"cell": {"a": 7.371, "c": 13.821}, "sites": [["Li", "2a", 0, 0, 0.25], ["Li", "2c", "1/3", "2/3", 0.25], ["U", "2d", "2/3", "1/3", 0.25], ["I", "12i", -0.0019, 0.3313, 0.6252]], "relaxed_in": "r²SCAN+rVV10", "starting_structure": "a calculated one from the Materials Project"}}, "ground_state": {"method": "r²SCAN+rVV10", "program": "dft", "energy_above_hull_meV_per_atom": 0, "magnetic_order": "antiferromagnetic", "kind_of_order_is_decided_in_this_method": false}, "notes_on_the_results": {"notes": ["The layer's gap comes out indirect, with its valence top at a point near k = (0.33, 0.33) and its conduction bottom at k = (0.5, −0.5), but by under 0.1 eV, too little for the method to settle.", "In HSE06, by the DFT code, at the same positions and without spin–orbit coupling, the layer's gap is 2.71 eV. The crystal's gap in HSE06 is 2.60 eV.", "In the DFT code's r²SCAN+rVV10, the layer's gap is 0.77 eV with spin–orbit coupling and 0.97 eV without. The gaps alone don't show whether it has inverted the bands. The run with the coupling was started with the spins along the layer's normal.", "The layer keeps about the crystal's gap, which suggests that its f electrons fill the same orbitals. If they don't, the exfoliation energy may be far off.", "The remaining notes are on the crystal's structure and ground state.", "The magnetic order is undecided, since the lowest states are too close to rank with confidence.", "The gap depends on the order: in r²SCAN+rVV10 and on the same k-points, another state, with a net moment of 2.0 μB per formula unit, has a gap that is 0.06 eV narrower.", "A distortion to a lower symmetry strains the crystal by up to 0.3% and shifts atoms by up to 0.01 Å, which is averaged out in the structure that is given."]}, "run_times": {"this_property": ["r²SCAN+rVV10 single point, 9 runs (spin-polarised): from 16 s (9 atoms, 25 k-points, cell with vacuum) to 3.5 min (36 atoms, 45 k-points) on 16 vCPUs (AMD EPYC), summing to 21 min.", "r²SCAN+rVV10 relaxation in a fixed cell, 3 runs (18 atoms, 15 k-points, spin-polarised, cell with vacuum): from 35 s (4 steps) to 61 s (5 steps) on 16 vCPUs (AMD EPYC), summing to 2.4 min.", "r²SCAN+rVV10 single point with band energies, 5 runs (9 atoms, spin-polarised, cell with vacuum): from 22 s (16 k-points, bands at 15 k-points) to 50 s (25 k-points, bands at 81 k-points) on 16 vCPUs (AMD EPYC), summing to 3.0 min.", "HSE06 single point with band energies, 4 runs (12 k-points, spin-polarised): from 5.7 min (9 atoms, bands at 4 k-points, cell with vacuum) to 17 min (18 atoms, bands at 5 k-points) on 32 vCPUs (AMD EPYC), summing to 43 min.", "PBEsol+U single point, 4 runs (4 k-points, spin-polarised): from 17 s (9 atoms, cell with vacuum) to 8.0 min (18 atoms) on 4 vCPUs (AMD EPYC), summing to 9.3 min.", "PBEsol+U search for the lowest filling of the orbitals, 2 runs (4 k-points, spin-polarised, light settings): 2.1 min (9 atoms, cell with vacuum) and 9.0 min (18 atoms) on 4 vCPUs (AMD EPYC).", "r²SCAN+rVV10+SOC single point with band energies, 2 runs (9 atoms, 16 k-points, cell with vacuum): 45 s (with a search for the band edges over many further k-points) and 59 s (bands at 15 k-points) on 16 vCPUs (AMD EPYC).", "Together these used 32 vCPU-hours."]}}